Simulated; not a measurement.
{"molecule": "WF6(NMe3)", "what": "The cross section and rate for the ionisation of hexafluoro(trimethylamine)tungsten by electrons, with its polarisability, in the gas", "formula": "C3H9F6NW", "ligands": {"NMe3": "trimethylamine"}, "about": "Each species is calculated as one molecule in vacuum, in its lowest form found. Molecules are chosen to fill series, and some have never been made.", "series": ["The ions of WF6L (L neutral), in the gas"], "method": {"structure": "The lowest form found of the neutral, a singlet, from starts that the learned potential OrbMol-v2 proposed. It was relaxed in ωB97X-D3(BJ), in PySCF.", "cross_section": "The binary-encounter-Bethe (BEB) model of Kim and Rudd (Phys. Rev. A 50, 3954), a formula with no fitted constant, on the binding and kinetic energies of Hartree–Fock orbitals from PySCF 2.15.1. Those are in def2-TZVP. The level with the largest share (99%) of the orbital that ωB97X-D3(BJ)'s ion lacks is moved to ωB97M-V's vertical ionisation energy, as is any that lies above that, and the others keep Hartree–Fock's energies, which are often too deep. The rates depend strongly on those levels, so they're rougher than the peak. It's the total over all the ions that a collision gives, but leaves out excitation followed by autoionisation. Orbitals of like energies are listed together. Atoms beyond Ne have that basis uncontracted, and SBKJC core potentials, after Huo and Kim (Chem. Phys. Lett. 319, 576). Ionisation from those cores is left out.", "on_G₀W₀'s_levels": "The same sum, on ωB97X-D3(BJ)'s orbitals in that basis, with their binding energies from PySCF's G₀W₀ (density-fitted, by analytic continuation), and with no level moved. Each estimates a band of the photoelectron spectrum, without spin–orbit coupling, though beyond about 20 eV a real band often breaks up into satellites. Levels that DFT puts deeper than 40 eV only keep DFT's energies, and are marked so. A level's make-up is Löwdin's, in the free atoms' orbitals.", "dipole_and_polarisability": "ωB97M-V without its VV10 term, in PySCF, with all electrons in x2c-TZVPPall and diffuse functions. The polarisability is the electronic part alone, from the dipole in small static fields."}, "checks_against_measurements": ["On 1 measured peak cross section of a transition metal's compound, BEB on Hartree–Fock's levels is off by 0.30 Å² (2.0%), but that is too few to judge. BEB on G₀W₀'s levels is off by 9.7%.", "The rates, and the cross sections away from the peak, aren't checked.", "On 23 measured first photoelectron bands of transition metals' compounds (mostly closed shells), G₀W₀ is off by a mean of 0.25 eV (2.6%) and at most 0.7 eV, which passes the limit of 5% that was set beforehand. Their deeper levels aren't checked.", "On 16 measured polarisabilities (of hydrides, halides, three metallocenes and OsO4), ωB97M-V is off by a mean of 0.31 Å³ (3.6%), which passes the limit of 6% that was set beforehand, as do its trends. It had no case like this one, so this counts as unchecked."], "vertical_ionisation_energy_eV": {"ωB97M-V": 11.25, "PBE0-D3(BJ)": 11.06, "r²SCAN-D4": 10.82, "B2GP-PLYP-D3(BJ)": 11.27}, "Hartree–Fock_orbitals_[binding_eV,kinetic_eV,electrons]": [[12.9, 45.0, 2, "moved to the ionisation energy"], [14.8, 36.9, 4], [15.1, 31.6, 2], [15.8, 35.0, 2], [15.8, 40.2, 2], [16.6, 90.8, 4], [17.1, 87.2, 4], [17.3, 75.9, 4], [17.9, 73.8, 6], [18.1, 77.9, 2], [18.4, 45.2, 2], [18.6, 63.3, 2], [18.7, 76.3, 4], [19.3, 67.5, 2], [20.3, 69.7, 6], [20.9, 65.2, 4], [21.2, 74.2, 2], [23.5, 38.6, 2], [27.0, 37.1, 4], [35.2, 46.8, 2], [42.6, 107.3, 8], [43.6, 102.9, 4], [60.8, 50.9, 6], [101.4, 37.3, 2], [307.0, 435.9, 6], [426.0, 602.0, 2], [715.7, 1013.4, 12]], "BEB_cross_section_Å²": {"12 eV": 0.0596, "15 eV": 0.33, "20 eV": 2.37, "30 eV": 8.13, "50 eV": 14.4, "70 eV": 16.9, "100 eV": 17.9, "200 eV": 16.0, "500 eV": 10.3, "1000 eV": 6.51}, "its_peak": {"eV": 105, "Å²": 17.9}, "BEB_rate_coefficient_for_Maxwellian_electrons_m³_per_s": {"kT = 2 eV": {"value": 7.1e-17, "with_the_methods'_highest_and_lowest_ionisation_energies": [7.1e-17, 8.4e-17]}, "kT = 3 eV": {"value": 9.4e-16, "with_the_methods'_highest_and_lowest_ionisation_energies": [9.4e-16, 1e-15]}, "kT = 5 eV": {"value": 9.8e-15, "with_the_methods'_highest_and_lowest_ionisation_energies": [9.8e-15, 1e-14]}, "kT = 10 eV": {"value": 7.7e-14, "with_the_methods'_highest_and_lowest_ionisation_energies": [7.7e-14, 7.8e-14]}}, "on_G₀W₀'s_levels": {"G₀W₀_levels_[binding_eV,kinetic_eV,electrons,make-up]": [[11.6, 49.8, 2, "49% N 2p"], [13.7, 84.2, 4, "81% F 2p"], [13.8, 51.1, 4, "38% C 2p, 27% F 2p"], [14.1, 45.2, 2, "45% C 2p, 30% H 1s"], [14.1, 84.7, 2, "86% F 2p"], [14.4, 70.5, 4, "64% F 2p"], [14.5, 88.4, 2, "96% F 2p"], [14.9, 67.7, 4, "66% F 2p"], [15.2, 82.8, 2, "94% F 2p"], [15.4, 67.0, 6, "67% F 2p"], [15.8, 81.8, 4, "94% F 2p"], [16.7, 69.2, 2, "70% F 2p"], [16.9, 41.8, 4, "40% C 2p"], [17.5, 71.2, 4, "70% F 2p"], [17.6, 61.8, 4, "62% F 2p, 22% W 5d"], [18.1, 73.6, 2, "70% F 2p"], [18.3, 44.4, 2, "31% F 2p, 24% C 2p"], [21.1, 39.5, 2, "34% H 1s, 24% C 2s"], [24.0, 38.2, 4, "46% C 2s, 29% H 1s"], [30.0, 47.6, 2, "45% N 2s, 24% C 2s"], [35.9, 108.6, 8, "93% F 2s"], [36.8, 103.3, 4, "84% F 2s"], [54.1, 50.4, 6, "96% W 5p", "DFT's"], [90.0, 37.5, 2, "98% W 5s", "DFT's"], [281.0, 435.5, 6, "99% C 1s", "DFT's"], [394.7, 601.5, 2, "100% N 1s", "DFT's"], [673.9, 1012.9, 12, "100% F 1s", "DFT's"]], "BEB_cross_section_Å²": {"12 eV": 0.0254, "15 eV": 0.569, "20 eV": 4.23, "30 eV": 11.2, "50 eV": 18.2, "70 eV": 20.8, "100 eV": 21.7, "200 eV": 19.0, "500 eV": 12.1, "1000 eV": 7.61}, "its_peak": {"eV": 100, "Å²": 21.7}, "BEB_rate_coefficient_for_Maxwellian_electrons_m³_per_s": {"kT = 2 eV": 1.1e-16, "kT = 3 eV": 1.5e-15, "kT = 5 eV": 1.5e-14, "kT = 10 eV": 1.1e-13}, "agreement": "Its first level, at 11.62 eV, is 3% above ωB97M-V's vertical ionisation energy. Its peak is 21% above that on Hartree–Fock's levels, and its rate at kT = 3 eV is 61% above theirs."}, "in_ωB97M-V": {"dipole_moment_D": 5.83, "mean_polarisability_Å³": 14.1}, "atoms_in_ωB97X-D3(BJ)_Å": "W 0.000 0.000 0.000; F 1.818 -0.413 0.093; F 0.061 -1.512 -1.077; F 0.233 -0.010 1.853; F -1.470 -0.999 0.555; F -1.359 1.279 -0.062; F 0.356 0.775 -1.660; C 0.201 2.769 1.673; N 0.999 2.121 0.599; C 2.379 1.946 1.109; C 1.041 3.051 -0.553; H -0.818 2.956 1.318; H 0.672 3.728 1.943; H 0.169 2.122 2.556; H 3.024 1.560 0.314; H 2.765 2.919 1.456; H 2.375 1.234 1.943; H 1.699 2.650 -1.331; H 1.422 4.029 -0.217; H 0.033 3.172 -0.965", "run_times": ["ωB97X-D3(BJ) relaxations of a neutral species, with its vibrations, and its single points in four functionals and with spin–orbit coupling, and its ions at that structure, its Hartree–Fock orbitals and its dipole in small fields, in PySCF (20 atoms): 1,039 s on 16 vCPUs (AMD EPYC).", "ωB97X-D3(BJ) single points of a neutral and its cation, with the neutral's Hartree–Fock orbitals and G0W0 levels, in PySCF (20 atoms): 334 s on 16 vCPUs (AMD EPYC)."]}